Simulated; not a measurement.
{"step": "Mo(CH2CHCH2)4* + O* → Mo(CH2CHCH2)3(CH2CHCH)* + OH*", "face": "Mo(110)", "about": "Part of a network of reactions for the thermal atomic layer deposition of Mo on itself. The slab was cut from the crystal at rev-vdW-DF2's lattice (a = 3.149 Å), and is 6.7 Å thick, with its lowest 50% of atoms held. In rev-vdW-DF2's tests of this slab with Cl, CO and an adatom, a finer k-mesh than the energies' moved an energy of adsorption by up to 0.03 eV (1.5%), a wider cell (where the site was the same) by 0.02 eV (0.8%), and more held layers by 0.02 eV (0.9%), where the percentages are of those energies' mean size. ", "method": "Plane-wave PAW DFT in our DFT code. rev-vdW-DF2 made the structures and vibrations, from starts that learned potentials proposed, and r²SCAN+rVV10, optB88-vdW and RPBE are single points on those structures. optB88-vdW is close kin to rev-vdW-DF2, so their agreement shows little, and RPBE has no dispersion, so it binds large fragments too weakly. A star marks what is adsorbed. Each fragment is alone in its cell on a clean face, where a film that grows is crowded and rough. Energies are electronic, with no zero-point energy unless they say so. The slab is Mo100, with its lowest 50 atoms held, in a cell of 1.75 nm² by 27.5 Å, with a dipole correction. Its k-mesh is 2×2 shifted for structures and 3×3 for energies, which are extrapolated from a Gaussian smearing of 0.2 eV. Each energy had a search for lower electronic states. rev-vdW-DF2's also tested for a magnet, and the other methods have spin only where it found one. Wavenumbers are with the slab held still, so by the reduced mass the stretch of a bond to one of its atoms is too low, by up to about half where that atom is much the lighter. Reactants and products are each at their lowest found, and apart, from runs that aren't among those timed here. For a metal complex that any cycle doses, a whole silane, H2, O2, O3 and N2O, that is only among the forms in which it lands from the gas. Atoms count as bonded within 1.22 times the sum of their covalent radii plus 0.1 Å, and hollows of different stacking aren't told apart.", "search": "The learned potential PET-MAD began 18 scans and 40 guesses with the bonds half made, and refined the lowest, which it also tried at 24 other places. Another learned potential climbed from 32 copies of the lowest tops. DFT tried 3 of the lowest paths, and a lower one may exist. Moves between sites and conformers are taken to be faster than the step. One calculator jumped between all these structures, which is the likely cause of any warning on its trajectory's energy.", "known_errors": ["Against 15 barriers of small molecules on Ru, Rh, Ir and NiAl, derived from measurements (three are those of functionals that match molecular beams, one of them RPBE), the mean absolute error was 0.41 eV (46% of the mean size) in rev-vdW-DF2, 0.50 (55%) in r²SCAN+rVV10, 0.35 (39%) in optB88-vdW and 0.16 (18%) in RPBE. On average rev-vdW-DF2 put the 7 from the gas 0.56 eV (77%) too low, the 5 splittings on the surface 0.29 eV (31%) too low and the 3 recombinations 0.28 eV (22%) too high. In rev-vdW-DF2, 29 differences between them of over 0.2 eV (0.87 on average) were 58% off, and 86% had the right sign. So rev-vdW-DF2 missed our pass mark (0.2 eV and 25%, with differences under 50% off and 85% right in sign). RPBE met it. Trends between faces are barely tested. No measured case had a halogen, a precursor or a large ligand, or was on Mo or a silicide.", "In all 26 whole reactions that were checked against tabulated enthalpies (of metal halides, carbonyls and RuO₄), all four methods put the way from the gaseous precursor to the film too far uphill, by a mean 1.6 to 1.9 eV a molecule (47% to 57% of the mean size). Their spread doesn't show this error, and how it's shared among the steps is unknown.", "A random 162 steps were searched again on PET-MAD alone, about three times as hard and from another seed. In rev-vdW-DF2 its top was over 0.1 eV lower (about 14% of a typical barrier) in 24, and that much higher in 11. Only 10 of the lower ones were converged saddles that lead to the products, and those were at most 0.5 eV lower.", "As a test of the program alone, VASP made r²SCAN+rVV10 single points on the same structures for 1099 steps of smaller fragments without spin. Its barriers differed from our DFT code's by a mean 0.004 eV (0.6% of their mean size), and by at most 0.03."], "outcome": "The top is a saddle that was converged on DFT's forces, with a negative curvature along its mode. DFT relaxations from its two sides gave the structures before and after it. Those could stop at 0.05 eV/Å, so either may be a shelf and no true minimum.", "top_above_the_reactants_eV": {"rev-vdW-DF2": 1.22, "r²SCAN+rVV10": 1.38, "optB88-vdW": 1.28, "RPBE": 1.51, "range": "0.29 eV, 22% of their mean size (0.16 eV without RPBE)"}, "reaction_energy_eV": {"rev-vdW-DF2": -3.3, "r²SCAN+rVV10": -3.5, "optB88-vdW": -2.99, "RPBE": -2.06, "range": "1.44 eV, 49% of their mean size (0.51 eV without RPBE)", "signs": "agree"}, "rates": {"about": "By transition-state theory, at kT/h over the highest in free energy of the top and the two sides, with no tunnelling, diffusion or count of equivalent paths. Where two fragments meet, a constant is per site, and is to be multiplied by both coverages. The adsorbate's atoms vibrate harmonically on a rigid slab, with imaginary modes and those under 50 cm⁻¹ raised to that, which understates the entropy of what is loosely bound.", "°C": [200, 300, 400], "forward": {"rev-vdW-DF2_zero_point_change_to_the_top_eV": -0.01, "rev-vdW-DF2_prefactor_over_the_top_at_300_°C_per_s": "1.2e+12", "log10_rate_constant_per_s": {"rev-vdW-DF2": [-0.8, 1.5, 3.0], "r²SCAN+rVV10": [-2.5, 0.0, 1.8], "optB88-vdW": [-1.4, 0.9, 2.6], "RPBE": [-3.8, -1.1, 0.9], "range": [3.0, 2.6, 2.1], "range_without_RPBE": [1.7, 1.5, 1.2]}}, "backward": {"rev-vdW-DF2_zero_point_change_to_the_top_eV": 0.07, "rev-vdW-DF2_prefactor_over_the_top_at_300_°C_per_s": "3.6e+13", "log10_rate_constant_per_s": {"rev-vdW-DF2": [-35.3, -26.8, -20.8], "r²SCAN+rVV10": [-39.2, -30.0, -23.6], "optB88-vdW": [-32.6, -24.6, -18.9], "RPBE": [-25.2, -18.5, -13.7], "range": [14.0, 11.5, 9.9], "range_without_RPBE": [6.6, 5.4, 4.7]}}}, "in_rev-vdW-DF2": {"apart": {"Mo(CH2CHCH2)4*": "C to 3 Mo (×3); C to 1 Mo (×2); H to 1 Mo (×3); C to 2 Mo", "O*": "O to 3 Mo", "Mo(CH2CHCH2)3(CH2CHCH)*": "Mo to 4 Mo; C to 1 Mo (×5); C to 3 Mo (×4); H to 1 Mo (×4); C to 2 Mo (×2)", "OH*": "O to 3 Mo"}, "along_the_path": {"before": {"eV_against_the_top_on_the_structures_mesh": -0.88, "parting_C15–H17_Å": 1.13, "forming_H17–O34_Å": 2.36, "bonded": "C to 3 Mo; H to 1 Mo (×4); C to 1 Mo; C to 2 Mo (×3); O to 3 Mo"}, "top": {"eV_against_the_top_on_the_structures_mesh": 0.0, "parting_C15–H17_Å": 1.53, "forming_H17–O34_Å": 1.24, "bonded": "C to 2 Mo (×3); H to 1 Mo (×4); C to 1 Mo; C to 3 Mo; O to 3 Mo"}, "after": {"eV_against_the_top_on_the_structures_mesh": -0.67, "parting_C15–H17_Å": 3.25, "forming_H17–O34_Å": 0.98, "bonded": "C to 2 Mo (×3); H to 1 Mo (×4); C to 1 Mo; C to 3 Mo; O to 3 Mo"}}, "at_the_top": {"bonds_to_the_slab_Å": {"C2–Mo(s)": [2.34, 2.35], "H3–Mo(s)": [2.08], "C7–Mo(s)": [2.35, 2.36], "H8–Mo(s)": [2.01], "C10–Mo(s)": [2.23, 2.39], "H12–Mo(s)": [2.03], "C13–Mo(s)": [2.46], "C15–Mo(s)": [2.2, 2.32, 2.49], "H17–Mo(s)": [1.96], "O34–Mo(s)": [2.1, 2.1, 2.26]}, "own_bonds_Å": {"Mo1–C2": 2.47, "C2–H3": 1.15, "Mo1–H4": 1.97, "C2–H4": 1.16, "Mo1–C5": 2.29, "C2–C5": 1.49, "C5–C7": 1.51, "C7–H8": 1.15, "C10–H12": 1.15, "Mo1–C13": 2.31, "C10–C13": 1.5, "Mo1–C15": 2.4, "C13–C15": 1.52, "Mo1–H16": 1.9, "C15–H16": 1.19, "Mo1–C18": 2.28, "Mo1–C21": 2.27, "C18–C21": 1.42, "Mo1–C23": 2.31, "C21–C23": 1.41, "Mo1–C26": 2.31, "Mo1–C29": 2.29, "C26–C29": 1.41, "Mo1–C31": 2.28, "C29–C31": 1.41, "H17–O34": 1.24}, "bader_charge_e": -2.61, "bader_charges_e": {"Mo1": 1.34, "C2": -0.44, "C5": -0.17, "C7": -0.39, "C10": -0.39, "C13": -0.24, "C15": -0.73, "C18": -0.18, "C21": -0.09, "C23": -0.17, "C26": -0.18, "C29": -0.09, "C31": -0.18, "O34": -1.11}, "work_function_eV": {"clean": 4.84, "with_it": 4.17}, "d_band_centre_of_the_bonded_atoms_when_clean_eV": -0.2, "largest_move_of_a_slab_atom_Å": 0.14, "wavenumbers_cm-1": "1414i 51 53 92 102 127 135 145 163 208 232 245 255 269 285 301 327 334 337 346 360 364 380 390 394 410 416 445 475 489 513 523 551 562 568 579 584 669 709 734 758 766 777 825 837 868 883 896 900 908 915 917 922 937 963 991 1009 1017 1019 1024 1037 1052 1086 1141 1160 1188 1197 1208 1221 1231 1285 1309 1367 1374 1381 1385 1386 1455 1457 1484 1491 1511 1528 2137 2346 2407 2415 2419 2877 2920 2982 2990 2991 2993 2997 3002 3060 3069 3081 3086 3098 3100", "structure_Å": "Mo1 0.00 0.00 3.73; C2 1.69 0.39 1.98; H3 2.82 0.23 2.11; H4 1.44 -0.60 2.52; C5 1.26 1.62 2.72; H6 2.01 1.97 3.44; C7 0.70 2.80 1.97; H8 -0.46 2.83 2.02; H9 0.95 3.73 2.52; C10 -0.15 -2.71 1.85; H11 -0.29 -3.67 2.39; H12 0.97 -2.52 1.97; C13 -1.01 -1.62 2.44; H14 -1.86 -2.03 3.01; C15 -1.26 -0.32 1.71; H16 -1.31 0.58 2.48; H17 -2.78 -0.38 1.76; C18 -2.00 -0.22 4.80; H19 -2.14 -1.13 5.40; H20 -2.80 -0.03 4.08; C21 -1.30 0.87 5.38; H22 -0.90 0.81 6.39; C23 -0.95 1.95 4.54; H24 -0.29 2.73 4.93; H25 -1.64 2.28 3.76; C26 0.76 -1.93 4.75; H27 0.05 -2.71 5.01; H28 1.58 -2.25 4.10; C29 0.96 -0.84 5.63; H30 0.37 -0.78 6.54; C31 1.75 0.24 5.18; H32 1.79 1.15 5.78; H33 2.66 0.04 4.59; O34 -3.95 -0.55 1.38; Mo(s) 0.28 0.33 0.09; Mo(s) 3.00 0.33 0.04; Mo(s) -0.62 2.99 0.03; Mo(s) 2.07 2.95 0.06; Mo(s) -1.42 -2.20 0.08; Mo(s) 1.28 -2.29 -0.02; Mo(s) -2.45 0.45 0.02; Mo(s) -5.24 0.44 0.05; Mo(s) -4.21 -2.18 0.07"}}, "notes": ["Mo(CH2CHCH2)4* is taken as it lands from the gas, with no full bond from its Mo to the slab. A form with one may be much lower, and may be the one in which it lands on another face.", "Whatever has over nine atoms other than H is in a wider cell than the rest. Each energy is taken against its own cell's clean slab."], "run_times": ["a search for a fragment's poses with the learned potential PET-MAD (133 atoms): 1,931 s on 16 vCPUs (AMD EPYC).", "a search for a step's saddles with the learned potential PET-MAD (134 atoms): 2,917 s on 16 vCPUs (AMD EPYC).", "rev-vdW-DF2 search for a saddle and its ends in our DFT code, with the learned potential PET-MAD choosing the steps, 2 runs (134 atoms): 1,972 to 5,324 s each on 16 vCPUs (AMD EPYC, Intel Xeon).", "rev-vdW-DF2 relaxation of a slab in our DFT code (100 atoms): 112 s on 16 vCPUs (AMD EPYC).", "rev-vdW-DF2 single point on a slab in our DFT code, with a search for lower electronic states, 2 runs (100 atoms): 46 to 698 s each on 16 vCPUs (AMD EPYC).", "r²SCAN+rVV10 single point on a slab in our DFT code, with a search for lower electronic states, 2 runs (100 to 134 atoms): 342 to 526 s each on 16 vCPUs (AMD EPYC).", "optB88-vdW single point on a slab in our DFT code, with a search for lower electronic states, 2 runs (100 to 134 atoms): 82 to 202 s each on 16 vCPUs (AMD EPYC).", "RPBE single point on a slab in our DFT code, with a search for lower electronic states, 2 runs (100 to 134 atoms): 78 to 134 s each on 16 vCPUs (AMD EPYC, Intel Xeon).", "searches for saddles and their ends with a learned potential, and not DFT (134 atoms): 20 s on one shared H100.", "a run of our DFT code that needed more memory (134 atoms): 416 s on 16 vCPUs (AMD EPYC).", "rev-vdW-DF2 single point on a slab in our DFT code, with a search for lower electronic states (134 atoms): 458 s on 32 vCPUs (Intel Xeon).", "rev-vdW-DF2 force constants of an adsorbate by finite differences in our DFT code, 6 runs (134 atoms): 1,644 to 2,603 s each on 16 vCPUs (AMD EPYC)."]}